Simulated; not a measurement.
{"formula": "Zr2ON2", "space_group": "P1", "property": "band gap under pressure", "method": {"name": "r²SCAN, from cells of slightly less and more volume with the shape and atoms relaxed, at 0 K", "program": "dft", "known_error": "In our tests of r²SCAN on nine mostly stiff crystals without moments, the gap's dE/d ln V was on average 1.0 eV from the measured one and its dE/dP 7 meV per GPa, though a soft crystal's error per GPa can be many times that."}, "notes": ["The remaining notes are on the crystal's structure and ground state.", "The gap in r²SCAN is typically 20 to 30% too narrow, by our tests."], "caution": "Some of these results are doubtful; see the notes after them.", "structure": {"cell": {"a": 8.772, "b": 8.78, "c": 8.795, "alpha": 109.42, "beta": 109.53, "gamma": 109.35}, "sites": [["Zr", "1a", 0, 0, 0], ["Zr", "1a", 0.0042, 0.5055, 0.5026], ["Zr", "1a", 0.0337, 0.2443, 0.7178], ["Zr", "1a", 0.2164, 0.4658, 0.1888], ["Zr", "1a", 0.2394, 0.7137, 0.9701], ["Zr", "1a", 0.2614, 0.2131, 0.4712], ["Zr", "1a", 0.2808, 0.9662, 0.749], ["Zr", "1a", 0.4579, 0.1789, 0.2202], ["Zr", "1a", 0.4992, 0.9272, 0.4409], ["Zr", "1a", 0.5104, 0.4319, 0.9378], ["Zr", "1a", 0.5431, 0.7546, 0.7203], ["Zr", "1a", 0.7271, 0.4648, 0.6903], ["Zr", "1a", 0.7517, 0.7252, 0.4729], ["Zr", "1a", 0.7587, 0.2104, 0.9663], ["Zr", "1a", 0.7832, 0.9581, 0.2515], ["Zr", "1a", 0.9661, 0.6713, 0.2194], ["O", "1a", 0.015, 0.2465, 0.455], ["O", "1a", 0.028, 0.9476, 0.2411], ["O", "1a", 0.2872, 0.6937, 0.7294], ["O", "1a", 0.3, 0.4916, 0.9825], ["O", "1a", 0.4716, 0.4862, 0.7069], ["O", "1a", 0.5241, 0.9503, 0.1949], ["O", "1a", 0.5287, 0.2354, 0.0238], ["O", "1a", 0.7195, 0.4368, 0.4163], ["N", "1a", 0.0256, 0.7551, 0.5053], ["N", "1a", 0.2142, 0.9422, 0.9595], ["N", "1a", 0.2153, 0.7276, 0.2033], ["N", "1a", 0.2446, 0.1753, 0.7013], ["N", "1a", 0.2635, 0.2572, 0.2442], ["N", "1a", 0.4802, 0.6689, 0.4368], ["N", "1a", 0.4921, 0.1845, 0.4798], ["N", "1a", 0.509, 0.9854, 0.6994], ["N", "1a", 0.7042, 0.6831, 0.195], ["N", "1a", 0.7424, 0.9764, 0.0065], ["N", "1a", 0.757, 0.4505, 0.9329], ["N", "1a", 0.785, 0.9887, 0.5124], ["N", "1a", 0.7959, 0.7419, 0.741], ["N", "1a", 0.981, 0.2027, 0.9234], ["N", "1a", 0.983, 0.4754, 0.7383], ["N", "1a", 0.9909, 0.4392, 0.2427]], "relaxed_in": "r²SCAN", "starting_structure": "a calculated one from the Materials Project"}, "values": {"gap_slope_with_pressure_meV_per_GPa": -3.2, "gap_slope_with_log_volume_eV": 0.68, "least_direct_gap_slope_with_log_volume_eV": 0.18, "hydrostatic_bulk_modulus_GPa": 213}, "ground_state": {"method": "r²SCAN", "program": "dft", "energy_above_hull_meV_per_atom": 0, "band_gap_eV": 2.1, "magnetic_order": "none"}, "notes_on_the_results": {"notes": ["With 2% less and more volume (steps of 0.02 in ln V), and the shape and atoms relaxed, the pressure changes by +4.44 and −4.06 GPa, which is a bulk modulus of 213 GPa. Each 1% of volume changes a by 0.33%, b by 0.35% and c by 0.33%, and the angles too.", "The r²SCAN gap changes by −14 meV when squeezed and by +13 meV when stretched, so dE/d ln V is 0.68 eV and dE/dP is −3.2 meV per GPa.", "The least direct gap changes by −4 meV when squeezed and by +3 meV when stretched, so its dE/d ln V is 0.18 eV and its dE/dP is −0.9 meV per GPa.", "A slope of under 1 eV in the volume is within the method's error, so even its sign is unsure."]}, "run_times": {"this_property": ["r²SCAN relaxation in a fixed cell, 9 runs (40 atoms, 96 k-points): from 84 s (3 steps) to 3.8 min (5 steps) on 16 vCPUs, summing to 21 min.", "r²SCAN single point with band energies, 3 runs (40 atoms, 3×3×3 k-mesh, bands at 54 k-points): 31 to 36 s each on 16 vCPUs (AMD EPYC), summing to 98 s.", "Together these used 6.0 vCPU-hours."]}}